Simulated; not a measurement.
{"formula": "Bi2Se3", "space_group": "R-3m", "property": "vacancy", "of": {"defect": "Bi vacancy", "charge": 0}, "method": {"name": "r²SCAN+rVV10 supercell, relaxed in a fixed cell", "program": "dft", "known_error": "In 25 pure metals the vacancy's energy was 0.3 eV from the measured one on average and up to 1.1 eV off, and five vacancies other than O's in compounds with a gap were 0.2 to 1.1 eV too low; no alloy or metallic compound was checked, and of magnetic compounds only two oxides, whose O vacancies were 0.3 and 0.9 eV too high."}, "notes": ["It is in a supercell of 60 atoms that repeats every 12.4 Å.", "In the compound the chemical potential of Bi is at most its element's, and wherever it is lower, the vacancy costs less by as much.", "A hybrid might put the form with bonded anions lowest, since a functional without exact exchange favours holes that are spread out. HSE with 34.5% exact exchange and spin–orbit coupling puts the Te–Te pair of CdTe's Cd vacancy 0.52 eV under the tetrahedral form (Kavanagh et al., arXiv:2103.00984).", "This functional tends to spread holes that may really be localised, with a distortion and a deep level, and no starting structure was made to localise a single one.", "Only the neutral defect was calculated, though in a crystal with a gap a charged one may cost less.", "The values leave out spin–orbit coupling.", "The remaining notes are on the crystal's structure and ground state.", "Without spin–orbit coupling, the gap in r²SCAN+rVV10 of a compound of Pb, Bi or Po can be far wider than the real one, as it is in PbTe and Bi₂Te₃.", "With spin–orbit coupling a gap in r²SCAN+rVV10 is usually too narrow, so it needn't be nearer the real one than the gap without."], "caution": "Some of these results are doubtful; see the notes after them.", "structure": {"cell": {"a": 4.144, "c": 29.345}, "sites": [["Bi", "6c", 0, 0, 0.3992], ["Se", "3a", 0, 0, 0], ["Se", "6c", 0, 0, 0.2145]], "relaxed_in": "r²SCAN+rVV10", "starting_structure": "a measured one from the Crystallography Open Database"}, "values": {"formation_energy_with_its_atom_put_in_its_element_eV": 2.88, "the_same_with_no_atom_moved_eV": 3.51, "element_as": "rhombohedral Bi (space group R-3m)", "change_of_net_moment_muB": null}, "ground_state": {"method": "r²SCAN+rVV10", "program": "dft", "energy_above_hull_meV_per_atom": 0, "magnetic_order": "none"}, "notes_on_the_results": {"notes": ["Relaxing moves the nearest atoms: 6 Se by 0.04 Å outwards on average.", "It has no moment in this cell, where both spins share an odd number of electrons equally, though a lone vacancy would have at least one unpaired. The crystal's gap in r²SCAN+rVV10 is 0.61 eV, and the vacancy leaves 3.0 holes in the valence band or near it. Electrons or holes crowd the band of so small a cell, and an estimate of that, 0.71 eV, has been taken off the energy. Even so, the vacancy's energy can lie 0.5 eV from a lone one's.", "A learned potential (PET-OMat) gave DFT its first guess. It also pushed the atoms around this vacancy to look for other minima, and the lowest that it reached in that way led DFT to a higher form. Three further starting structures for DFT had a new bond between two of the vacancy's anions. Those gave no clearly lower form. Also relaxed: the same site from a starting structure with bonded anions, 0.05 eV higher, but 0.53 eV lower without our estimates for crowded bands (its largest move is Se's 2.64 Å, its shortest new contact is Se–Se at 2.39 Å and its highest filled level lies about 0.8 eV above the valence band); the same site from a pushed guess, 0.40 eV higher, but 0.18 eV lower without our estimates for crowded bands (its largest move is Se's 1.19 Å and its shortest new contact is Se–Se at 2.38 Å)."]}, "run_times": {"this_property": ["The learned potential PET-OMat, relaxations of a supercell with a vacancy (59 atoms, 1 defect position): 33 s on 16 vCPUs (Intel Xeon).", "r²SCAN+rVV10 relaxation in a fixed cell, 7 runs (8 k-points): from 77 s (60 atoms, 5 steps) to 5.5 min (59 atoms, 20 steps) on 16 vCPUs (AMD EPYC), summing to 19 min.", "r²SCAN+rVV10 single point, 13 runs (59 atoms): from 53 s (8 k-points) to 4.7 min (8 k-points, spin-polarised) on 16 vCPUs (AMD EPYC), summing to 33 min.", "r²SCAN+rVV10 single point, 2 runs (5 atoms): 11 s (96 k-points) and 21 s (324 k-points) on 4 vCPUs (AMD EPYC).", "Together these used 14 vCPU-hours.", "Its runs, timed or not, include those on the perfect crystal, but not any shared ones behind its element's energy."]}}